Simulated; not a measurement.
{"formula": "Sc3As2", "space_group": "P4/m", "property": "magnetic ground state among collinear orders", "method": {"name": "r²SCAN", "program": "dft", "known_error": "On metals with no moment on V to Ni or in an f shell in our tests, it told rightly whether a magnet has a net moment or is an antiferromagnet in 4 of 7, gave moments to 7 of 18 that have no magnetic order, and made weak magnets' moments several times too large. Its competing phases and elements may have used any of our builds. Put on one zero, their energies agreed within 0.13 meV per atom in nine of ten, but about one magnetic run in fifty ended in another state."}, "notes": ["The moments are spins alone, and a site's is that within a sphere whose radius is about 0.4 of its atom's shortest bond.", "A label such as Sc1 counts that element's sites, in the structure's order.", "A real form can lie above another if it is made at high pressure or temperature. DFT can also misrank two forms, as r²SCAN puts rutile above anatase, and hcp Co above bcc."], "caution": "Some of these results are doubtful; see the notes after them.", "values": {"magnetic_order": "ferromagnetic", "kind_of_order_is_decided_in_this_method": true, "net_moment_μB_per_formula_unit": 0.96, "magnetisation_T": 0.11, "site_moments_μB": {"Sc1": 0.09, "Sc2": 0.34, "Sc3": 0.3, "Sc4": 0.2, "Sc5": 0.13}, "spin_polarisation_at_fermi_level_percent": -9, "list_of_orders": [{"order": "parallel spins", "energy_meV_per_magnetic_atom": 0}, {"order": "no moments", "energy_meV_per_magnetic_atom": 12.2}]}, "structure": {"cell": {"a": 10.345, "c": 3.866}, "sites": [["Sc", "1a", 0, 0, 0], ["Sc", "1d", 0.5, 0.5, 0.5], ["Sc", "2e", 0, 0.5, 0], ["Sc", "4j", 0.3071, 0.3649, 0], ["Sc", "4k", 0.1046, 0.7825, 0.5], ["As", "4j", 0.081, 0.246, 0], ["As", "4k", 0.2239, 0.5496, 0.5]], "relaxed_in": "r²SCAN", "starting_structure": "a calculated one from the Materials Project"}, "ground_state": {"method": "r²SCAN", "program": "dft", "energy_above_hull_meV_per_atom": 45}, "notes_on_the_results": {"notes": ["By their coarse meshes of k-points, the list's energies can be several meV off.", "The polarisation is averaged over about 0.1 eV, and is negative since it favours the minority spin.", "The crystal lies 45 meV per atom above another structure of this formula, one from the Materials Project in space group Pnma.", "DFT often gives a metal weak moments that the real one lacks, so this one's may not be real.", "This is the lowest state found from eight collinear starts. The list's distances and energies, per magnetic atom, are from rougher runs with fewer k-points, on the structure relaxed from parallel spins. With the two compared states relaxed and with the full k-points, the best other state lies 12.2 meV per magnetic atom higher. The atoms that count as magnetic here are 7/12 of the Sc."]}}